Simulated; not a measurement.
{"guest": "As", "face": "ScSi(010)", "about": "As in place of Sc, from the face inwards. That bears on whether it gathers at the face of a growing film of ScSi, or is buried in it. The face was cut from the crystal with a = 3.98, b = 9.87, c = 3.66 Å, with Sc outermost.", "method": "Plane-wave PAW DFT in VASP 6.6.1, with its usual datasets at 450 eV. rev-vdW-DF2 made the structures, from the proposals of the learned potential PET-MAD. RPBE, BEEF-vdW and r²SCAN+rVV10 are single points on those, with all lengths scaled to each one's own lattice. The face is an ideal one, in a small cell with no other defect, and energies are electronic unless they say otherwise. The slab is Sc24Si24, 12.5 Å thick with its lowest 16 atoms held, in a cell of 0.58 nm² by 26.1 Å. Its k-mesh is 3×3 for structures and 4×4 shifted for energies, which are extrapolated from a Gaussian smearing of 0.2 eV, and have a dipole correction. The slab's runs have no spin, and each state was tested for a magnet from one start in rev-vdW-DF2. Against rev-vdW-DF2's, lengths are +1.2% in RPBE, +0.1% in BEEF-vdW, +0.2% in r²SCAN+rVV10. The guest is counted from AsH3 less 3/2 H2, in the gas, and the atom that it replaces from solid Sc, which needn't be in equilibrium with this compound.", "search": "One Sc atom was replaced in each of 3 of its planes. At each site, PET-MAD relaxed 32 starts up to 1.5 Å off the site, and DFT the lowest one or two that stayed within 2.4 Å of it and left the other atoms on theirs. Any structure in which whole planes of the film had slid was set aside, even if lower, since these values are for the unfaulted film. The guest may be lower between the atoms, on top of the face, or where a neighbour has filled the site, none of which is sought here, and nor is any barrier.", "known_errors": ["Our check against measurements, mostly quoted ones, had only lone atoms in pure metals, with no halogen and only two on a lattice site. It added the interstitials' zero-point energies. For the deepest H's energy against the enthalpy of solution in the bulk, in 14 cases (H), rev-vdW-DF2 was off by a mean 0.11 eV (24% of their mean size), and by 21% in the changes between them, which met our mark. The first figure is 42% in RPBE, 52% in BEEF-vdW and 23% in r²SCAN+rVV10. For the face's state against the deepest, beside the enthalpy of segregation, in 15 cases (C, S, Si and H), rev-vdW-DF2 was off by a mean 0.29 eV (23% of their mean size), and by 56% in the changes between them, which missed our mark. The first figure is 25% in RPBE, 25% in BEEF-vdW and 30% in r²SCAN+rVV10. Those on a lattice site were off by 0.70 eV (50%) and 0.75 eV (79%), against measurements that we had marked beforehand as weak.", "In random samples, the differences between a case's states and tops moved by a mean 0.01 eV (1% of their mean size) and at most 0.10 eV, in 174 cases, with two more k-points each way in rev-vdW-DF2. Lone atoms' formation energies then moved by a mean 0.01 eV (1% of their mean size) and at most 0.14 eV, in 171 cases. The Bader charges' grid wasn't tested.", "Our DFT code, a second code with its own datasets, differed on the energies between states and tops by a mean 0.02 eV (1% of their mean size) and at most 0.14 eV, in 122 cases, and in r²SCAN+rVV10 by a mean 0.02 eV (1% of their mean size) and at most 0.15 eV, in 122 cases. It didn't repeat the formation energies.", "On lattice sites, a larger slab moved those differences in rev-vdW-DF2 by a mean 0.11 eV (13% of their mean size) and at most 0.53 eV, in 18 cases, and the formation energies by a mean 0.09 eV (5% of their mean size) and at most 0.59 eV, in 20 cases.", "Between the atoms, a larger slab moved those differences in rev-vdW-DF2 by a mean 0.08 eV (4% of their mean size) and at most 0.37 eV, in 9 cases, and the formation energies by a mean 0.05 eV (4% of their mean size) and at most 0.20 eV, in 9 cases.", "With three times the starts, on the same potential, 1 of 119 states and 1 of 15 tops were new or over 0.05 eV lower."], "sites": [{"site_under_the_outermost_atoms_Å": 0.0, "the_guest_lies": "beside or over the vacancy, rather than in it", "formation_energy_eV": {"rev-vdW-DF2": 0.92, "RPBE": 1.2, "BEEF-vdW": 0.99, "r²SCAN+rVV10": 1.17, "range": "0.28 eV, 26% of their mean size", "signs": "agree"}, "energy_over_that_at_4.8_Å_eV": {"rev-vdW-DF2": -1.17, "RPBE": -1.27, "BEEF-vdW": -1.27, "r²SCAN+rVV10": -1.36, "range": "0.19 eV, 15% of their mean size", "signs": "agree"}, "in_rev-vdW-DF2": {"move_off_the_site_Å": 1.65, "height_over_the_clean_face's_outermost_atoms_Å": 0.9, "nearest_neighbours_Å": {"Si": [2.45, 2.45], "Sc": [2.63]}, "bader_charge_e": -0.7, "largest_move_of_a_film_atom_Å": 0.21, "it_and_its_neighbours_Å": "As 0.00 0.00 0.90; Si 2.01 0.43 -0.43; Si -2.01 0.43 -0.43; Sc 0.00 2.48 0.02"}}, {"site_under_the_outermost_atoms_Å": 2.6, "the_guest_lies": "in the site", "formation_energy_eV": {"rev-vdW-DF2": 1.91, "RPBE": 2.29, "BEEF-vdW": 2.07, "r²SCAN+rVV10": 2.32, "range": "0.41 eV, 19% of their mean size", "signs": "agree"}, "energy_over_that_at_4.8_Å_eV": {"rev-vdW-DF2": -0.18, "RPBE": -0.18, "BEEF-vdW": -0.19, "r²SCAN+rVV10": -0.21, "range": "0.03 eV, 16% of their mean size", "signs": "agree"}, "in_rev-vdW-DF2": {"move_off_the_site_Å": 0.68, "height_over_the_clean_face's_outermost_atoms_Å": -3.31, "nearest_neighbours_Å": {"Si": [2.34]}, "bader_charge_e": -0.73, "largest_move_of_a_film_atom_Å": 0.26, "it_and_its_neighbours_Å": "As 0.00 0.00 -3.31; Si 0.00 0.00 -5.65"}}, {"site_under_the_outermost_atoms_Å": 4.8, "the_guest_lies": "in the site", "formation_energy_eV": {"rev-vdW-DF2": 2.1, "RPBE": 2.48, "BEEF-vdW": 2.26, "r²SCAN+rVV10": 2.53, "range": "0.43 eV, 18% of their mean size", "signs": "agree"}, "in_rev-vdW-DF2": {"move_off_the_site_Å": 0.75, "height_over_the_clean_face's_outermost_atoms_Å": -4.07, "nearest_neighbours_Å": {"Si": [2.35]}, "bader_charge_e": -0.74, "largest_move_of_a_film_atom_Å": 0.35, "it_and_its_neighbours_Å": "As 0.00 0.00 -4.07; Si 0.00 0.00 -1.72"}}], "doubts": ["Some of these results are doubtful; see the notes after them."], "notes_on_the_results": {"doubts": ["The state at 0.0 Å isn't the lowest that was found. A structure with the guest over 2.4 Å from the site lies 1.01 eV lower, in rev-vdW-DF2 on the structures' mesh, and such structures weren't sought for themselves."]}, "run_times": ["rev-vdW-DF2 single points on a crystal at several volumes in VASP, 2 runs (2 to 4 atoms): 442 to 665 s each on 16 vCPUs (AMD EPYC).", "RPBE single points on a crystal at several volumes in VASP, 2 runs (2 to 4 atoms): 56 to 237 s each on 16 vCPUs (AMD EPYC).", "BEEF-vdW single points on a crystal at several volumes in VASP, 2 runs (2 to 4 atoms): 589 to 801 s each on 16 vCPUs (AMD EPYC, Intel Xeon).", "r²SCAN+rVV10 single points on a crystal at several volumes in VASP, 2 runs (2 to 4 atoms): 231 to 716 s each on 16 vCPUs (AMD EPYC, Intel Xeon).", "a search with the learned potential PET-MAD, 4 runs (48 atoms): 32 to 39 s each on 16 vCPUs (AMD EPYC, Intel Xeon).", "rev-vdW-DF2 relaxation of a slab in VASP, with the learned potential PET-MAD choosing the steps, 7 runs (48 atoms): 479 to 875 s each on 16 vCPUs (AMD EPYC, Intel Xeon).", "rev-vdW-DF2 single point on a slab in VASP, with Bader's charges by critic2, 5 runs (48 atoms): 404 to 575 s each on 16 vCPUs (AMD EPYC, Intel Xeon).", "RPBE, BEEF-vdW and r²SCAN+rVV10 single points on a slab in VASP, 4 runs (48 atoms): 854 to 1,596 s each on 16 vCPUs (AMD EPYC, Intel Xeon).", "rev-vdW-DF2 test for spin in VASP, 4 runs (48 atoms): 1,075 to 4,305 s each on 16 vCPUs (AMD EPYC, Intel Xeon).", "rev-vdW-DF2 relaxation of a molecule, and its single points in four functionals, in VASP, 2 runs (2 to 4 atoms): 132 to 254 s each on 16 vCPUs (AMD EPYC)."]}